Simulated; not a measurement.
{"title": "Selective deposition: Ru(tmm)(CO)₃ [tricarbonyl(trimethylenemethane)ruthenium] on a layer of the inhibitor Si(nPr)(OMe)₃ [trimethoxy(propyl)silane] on amorphous WO₃ with 4.1 OH per nm² (a model of tungsten's native oxide)", "layer": {"each_molecule_binds_by": "Si(nPr)(OMe)₃ + H* → SiC₅H₁₃O₂* + CH₄O", "molecules_in_the_full_cell": 3, "molecules_per_nm2": 2.0, "note": "The layer is taken as given here, whether or not it would form and last at a process's temperature."}, "notation": "A star marks what is bound to the surface, and an inhibitor's group is written as its formula in square brackets.", "series": [{"series": "Selective deposition: Ru(tmm)(CO)₃ [tricarbonyl(trimethylenemethane)ruthenium] on a layer of Si(nPr)(OMe)₃ [trimethoxy(propyl)silane] on each surface", "what_changes": "the surface"}, {"series": "Selective deposition: each precursor on a layer of Si(nPr)(OMe)₃ [trimethoxy(propyl)silane] on amorphous WO₃ with 4.1 OH per nm² (a model of tungsten's native oxide)", "what_changes": "the precursor"}, {"series": "Selective deposition: Ru(tmm)(CO)₃ [tricarbonyl(trimethylenemethane)ruthenium] on a layer of each inhibitor on amorphous WO₃ with 4.1 OH per nm² (a model of tungsten's native oxide)", "what_changes": "the inhibitor"}], "method": {"slab": "The slab is a free film of fixed area, which a learned potential quenched from the melt, gave three split water molecules on top, and annealed. r²SCAN+rVV10 then relaxed it, and found no lower form in three anneals of 2 ps from 700 K. Its lower part is held, and its back is bare. Learned potentials proposed the layer's packing. For this record DFT relaxed all but the 41 held atoms of the slab's 165 (W₂₄Si₃C₁₅H₄₂O₈₁), in a periodic cell of 13.00 by 13.00 Å at 120° (1.46 nm²) that is 35 Å high. Those atoms and that height are the full layer's.", "dft": "Plane-wave PAW DFT, with a cutoff of 540 eV (around which the plane waves fade out), the Γ point alone, Gaussian smearing of 0.01 eV and a dipole correction. Each gas is one molecule in a box, at the same cutoff. Structures were converged on r²SCAN+rVV10's own forces, to 0.05 eV/Å, or at worst 0.1, unless a doubt says otherwise, by our optimiser, in which a learned potential only chooses the next point. Each energy is then a single point with a search for lower electronic states, magnetic ones included. The values in HSE06-D3(BJ), optB88-vdW and rev-vdW-DF2 are such single points on r²SCAN+rVV10's structures, and not those methods' own minima or saddles.", "search": "The structures were proposed by the potential PET-MAD (PET-MAD-S 1.6, learned from r²SCAN without spin), with D3(BJ) added. For binding, the whole precursor was dropped on the layer from up to 32 starts, and the lowest were briefly annealed with the layer. A reaction's own start counts as bound too, unless the potential's way in to it has a hump that would hinder it. A lower start behind such a hump is noted, or listed as a reaction if it binds by over 1.8 eV. Each search's energies count from the lowest, in DFT, of a few forms of the layer alone, among them any lower one that it had itself made. These reactions were searched, unless a note says otherwise: the sort that is fastest on the clean face and up to two others, at the roomiest places that the layer leaves, and the likeliest of a few sorts of attack on the inhibitor. For each, the precursor was lowered into the layer from up to 32 starts, held with its bonds half made, and annealed. The lowest structures were climbed to saddles, or scanned along those bonds. Where the top was low, the precursor was also drawn back out by stages, to look for a higher point on its way in. DFT then converged the best path's top and its products, but didn't follow the path between them. A saddle has a negative curvature in DFT along the reacting bonds, and may have soft unstable motions besides. Where none was reached, the top is a structure that springs held, without the springs' energy, which can lie above or below the true saddle. Where the way in has a top too, the values are for the one whose free energy at 500 K is estimated to be higher, and each rate takes whichever is higher by its own method and temperature. A second learned potential also annealed some of the best structures, and its structure is used where DFT found that clearly lower. A lower pose or path, or another reaction altogether, may exist.", "states": "All of these are r²SCAN+rVV10's, unless a key names another method. An atom's number is its place in the cell, and a bonded neighbour is any atom within about 1.3 times the sum of the covalent radii, which at a saddle can be a mere contact. Energies count from the surface before the step, with any arriving gas far away. A slab's gap and edges are those of the whole thin slab at its k-points, surface states and underside included, so they aren't the material's own. The dipole is the whole cell's, and is positive where its positive end is on top. The room above a site is the mean distance to the inhibitors' nearest heavy atom from points 1.5, 3 and 4.5 Å above it, each counted up to 6 Å. Positions are those of the precursor and the atoms that hold it, with the vacuum along +z.", "rates": "Rates are by transition-state theory, from each named method's energies on r²SCAN+rVV10's structures, with a value for each temperature. The spread is the range of the methods' logarithms. rev-vdW-DF2 and optB88-vdW are close kin, so their agreement shows little. Gases are ideal, with their translation, rigid rotation, symmetry number and spin. Calculated vibrations are r²SCAN+rVV10's harmonic ones, of the whole molecule and of the surface's light atoms that it engages. A small imaginary one counts as real, and any under 50 cm⁻¹ is raised to that. Estimated vibrations come from a rule of ours, which turns a gas's rigid motions into soft vibrations and is fitted to calculated ones, so their prefactors are only typical ones. On 919 calculated states, most of them outside that fit, it misses the free energy's thermal part by 12% on average (about 13-fold in a rate at 280 °C), and by far more with bulky ligands, so it's shifted to match a like calculated state where there is one. For a bulky precursor that is bonded or reacting on an insulator's layer, that shift instead comes from fits of ours to how tightly its structure is held, made on about 4,000 calculated states. With each face left out in turn, they miss those states' thermal part by 5% on average (about threefold in a rate at 250 °C). They're less sure in the most crowded states, and at a top that is no saddle. Every site is taken to cover 0.2 nm², to match the calculated one, to ignore its neighbours and to trap each molecule that strikes it while it's empty. Desorption follows from that by detailed balance. “At once” marks a constant over kT/h, about 10¹³ s⁻¹, where this theory fails and no spread is given. A reaction's rate is how fast an unreacted site is converted for good, if that were its only reaction. A product can fall back until its by-product leaves, or until a further step uses it up, which is assumed to take a second. Only the time that a site spends unreacted is counted, so a rate can exceed that step's. The rate includes the wait for a molecule, so it can't exceed the collisions, and methods that all reach that limit may still differ on the barrier. Tunnelling, other conformers and a weakly bound molecule's free gliding are left out, so the spread isn't the whole error. These are single steps on an ideal face, and not rates of growth."}, "known_errors": ["This method's transition states missed our check against measurements: r²SCAN+rVV10 put 18 of 19, mostly of small molecules on silicon and metals, lower against the gas than experiments do, and was off by 0.38 eV on average (76% of their mean size, or 3.7 decades in a rate at 250 °C), and rev-vdW-DF2 by 0.30 eV (59%). A second check judged r²SCAN+rVV10's mean errors by pass marks that we fixed beforehand. Its measurements are mostly of small molecules, and its desorptions mostly of weakly bound ones, near 200 K. The 55 free-energy barriers to desorption from metals were 22% off, mostly too high, which passes, but is no better than guessing one value for all (rev-vdW-DF2 was 30% off, mostly too low, and misses). Without Au and Ag r²SCAN+rVV10's error is 32%, which would miss. The 31 on bare oxides and graphite were 18% off, which passes (rev-vdW-DF2 was 29% off, and misses). The 20 prefactors of desorption were 1.5 decades off, mostly too high, which only just passes, but is no better than guessing one value for all. The 16 free-energy barriers to a first reaction on metals were 26% off, mostly too low, which misses (rev-vdW-DF2 was 26% off, mostly too low, and misses). The 14 free-energy barriers to a layer's decomposition on metals were 51% off, mostly too high, which misses, and is no better than guessing one value for all (rev-vdW-DF2 was 50% off, and misses). The worst was four times too high, in a perfect layer that left its fragments no free site, and 3 more layers gave no value. The 10 chances that a precursor reacts at a collision were 4.2 decades off, too high in 8, which misses, and is no better than guessing one value for all (rev-vdW-DF2 was 4.0 decades off, too high in 8, and misses). About half of those references are our estimates from the dose that saturates a face, whereas the calculation is for its best site. The 12 chances that H₂ or CH₄ reacts at a collision with a metal were 1.6 decades off, too high in 12, which passes (rev-vdW-DF2 was 1.0 decades off, too high in 10, and passes). The 43 full layers' densities were 27% off, which misses. On metals the outcome was right for 42 of 43 molecules that react on heating, and 18 of 27 that leave whole, which misses. Another 5 of its slowest cases hadn't ended. No rate was checked for a precursor of Mo, Ru or Hf, on a native oxide, or for any precursor on a layer.", "The layer is one packing in a small periodic cell, on an ideal slab, and a missing molecule repeats in every cell. A real layer has a range of gaps, and boundaries and dirt, and can spread aside to make room. A co-reactant can also change it, as by hydrolysing a silane's remaining ligands. So these numbers don't say whether a real film grows. No barrier in a layer has been checked against a measurement.", "Forty cases on layers were searched again, from another seed and with twice the effort. In r²SCAN+rVV10, 76 bound states moved by 0.06 eV on average (5% of the binding), and three were lower by 0.2 to 0.9 eV. 126 reactions' tops moved by 0.15 eV (13% of their mean distance from the gas's level): 12 were lower by 0.2 to 1.3 eV, and 14 higher by 0.2 to 1.0. So the fastest rate at 250 °C moved over a hundredfold on 17 of 75 faces. Both searches share their potentials and their rules for sites, and can miss the same path.", "Outside the rates, energies are electronic ones, extrapolated to no smearing, with no zero-point, thermal or entropy terms and no spin–orbit coupling. They hold for this slab and coverage, and the slab's size wasn't varied for this case.", "These are calculated steps on ideal slabs, and no forecast of whether or where a film grows, even where the methods agree. A rule that we built on such steps called 22 of 50 published cases of selective deposition rightly (44%), where always saying “no selectivity” gets 25."], "doubts": ["This is one patch of 1.5 nm² of one glass, whose sites differ from each other and from other patches'. All of its W is W(VI), where a real native oxide has lower oxides and the metal beneath it, which can take or give electrons."], "on_the_full_layer": {"doubts": ["Some of these results are doubtful; see the notes after them."], "the_layer_alone": {"room_above_the_roomiest_site_Å": 2.9, "gap_eV": {"r²SCAN+rVV10": 2.04, "HSE06-D3(BJ)": 3.08}, "band_edges_from_the_vacuum_eV": {"r²SCAN+rVV10": {"highest_filled": -6.59, "lowest_empty": -4.54}, "HSE06-D3(BJ)": {"highest_filled": -7.4, "lowest_empty": -4.32}}, "dipole_e_Å": 1.03}, "binding": {"value": {"quantity": "adsorption energy of the whole precursor, which is negative where it binds", "eV": {"r²SCAN+rVV10": -0.55, "HSE06-D3(BJ)": -0.58, "optB88-vdW": -0.73, "rev-vdW-DF2": -0.49}, "agreement": "The slab's 4 methods with dispersion agree on the sign, and span 0.24 eV, or 44% of r²SCAN+rVV10's value."}, "held_by": "no bond or hydrogen bond, going by distances", "shortest_distances_Å": {"its H to an inhibitor's O": 2.48}, "height_of_its_Ru_above_the_undisturbed_layer's_highest_heavy_atom_Å": 1.1, "bader_charge_of_the_bound_molecule_e": 0.0, "notes": ["HSE06-D3(BJ)'s values are less sure, since the program warned of the bound precursor and the layer alone (dispersion reference change)."]}, "reactions": [{"sort": "addition of the face's O–H to its tmm ligand and its Ru", "equation": "O–H* + Ru(tmm)(CO)₃ → O–Ru(CO)₃(tmm·H)*"}, {"sort": "loss of its CO to the gas", "equation": "Ru(tmm)(CO)₃ → Ru(tmm)(CO)₂* + CO", "outcome": "DFT converged a saddle. On the way in between the inhibitors, the potential found no hump that lay above both its own top of the reaction and a level 1.1 eV under the gas.", "doubts": ["Its by-product was started where a simple model of dispersion holds it well, so it may bind more strongly elsewhere on the surface.", "Some of these results are doubtful; see the notes after them."], "values": [{"quantity": "energy of the saddle, from the layer and the gas apart", "eV": {"r²SCAN+rVV10": 1.53, "HSE06-D3(BJ)": 1.63, "optB88-vdW": 1.38, "rev-vdW-DF2": 1.79}, "agreement": "The slab's 4 methods with dispersion agree on the sign, and span 0.41 eV, or 27% of r²SCAN+rVV10's value."}, {"quantity": "barrier, from the bound precursor to the saddle", "eV": {"r²SCAN+rVV10": 2.09, "HSE06-D3(BJ)": 2.21, "optB88-vdW": 2.11, "rev-vdW-DF2": 2.28}, "agreement": "The slab's 4 methods with dispersion span 0.19 eV, or 9% of r²SCAN+rVV10's value."}, {"quantity": "that top less the same reaction's on the clean face, each from its own reactants apart, in its own cell and at its own best site, which needn't be the same one", "eV": {"r²SCAN+rVV10": 0.6, "HSE06-D3(BJ)": 0.58, "optB88-vdW": 0.64, "rev-vdW-DF2": 0.73}, "agreement": "The slab's 4 methods with dispersion agree on the sign, and span 0.15 eV, or 25% of r²SCAN+rVV10's value."}, {"quantity": "reaction energy with all the products on the surface, from the layer and the gas apart", "eV": {"r²SCAN+rVV10": 1.11, "HSE06-D3(BJ)": 1.22, "optB88-vdW": 0.96, "rev-vdW-DF2": 1.4}, "agreement": "The slab's 4 methods with dispersion agree on the sign, and span 0.44 eV, or 40% of r²SCAN+rVV10's value."}, {"quantity": "reaction energy with its last product in the gas, from the layer and the gas apart", "eV": {"r²SCAN+rVV10": 1.29, "HSE06-D3(BJ)": 1.39, "optB88-vdW": 1.21, "rev-vdW-DF2": 1.55}, "agreement": "The slab's 4 methods with dispersion agree on the sign, and span 0.34 eV, or 26% of r²SCAN+rVV10's value."}], "notes": ["HSE06-D3(BJ)'s values are less sure, since the program warned of the reaction's top, the products on the surface, the surface without what leaves and the layer alone (dispersion reference change)."], "states": [{"state": "the reaction's top", "energy_eV": 1.53, "lengths_Å": {"Ru166–O74": 2.73, "Ru166–C179": 2.86}, "height_of_its_Ru_above_the_undisturbed_layer's_highest_heavy_atom_Å": -1.4, "bonded_neighbours_Å": {"O74": "W29 1.72", "Ru166": "C181 1.88, C177 1.89, C168 2.07, C169 2.13, C167 2.26, C170 2.27", "C179": "O180 1.14"}, "bader_charges_e": {"O74": -0.94, "Ru166": 0.87, "C179": 1.13}, "gap_eV": {"r²SCAN+rVV10": 0.9, "HSE06-D3(BJ)": 1.58}, "dipole_e_Å": 1.04}, {"state": "the products on the surface", "energy_eV": 1.11, "lengths_Å": {"Ru166–O74": 2.24, "Ru166–C179": 5.68}, "height_of_its_Ru_above_the_undisturbed_layer's_highest_heavy_atom_Å": -1.8, "bonded_neighbours_Å": {"O74": "W29 1.74, Ru166 2.24", "Ru166": "C181 1.88, C177 1.89, C168 2.06, C169 2.15, C167 2.25, C170 2.26, O74 2.24", "C179": "O180 1.13"}, "bader_charges_e": {"O74": -0.97, "Ru166": 0.92, "C179": 1.21}, "gap_eV": {"r²SCAN+rVV10": 0.89, "HSE06-D3(BJ)": 1.58}, "dipole_e_Å": 1.0}, {"state": "the surface without what leaves", "energy_eV": 1.29, "lengths_Å": {"Ru166–O74": 2.25}, "height_of_its_Ru_above_the_undisturbed_layer's_highest_heavy_atom_Å": -1.8, "bonded_neighbours_Å": {"O74": "W29 1.74, Ru166 2.25", "Ru166": "C177 1.89, C181 1.89, C168 2.06, C169 2.15, C167 2.25, C170 2.26, O74 2.25"}, "bader_charges_e": {"O74": -0.97, "Ru166": 0.92}, "gap_eV": {"r²SCAN+rVV10": 0.86, "HSE06-D3(BJ)": 1.55}, "dipole_e_Å": 1.03}], "notes_on_the_results": {"doubts": ["Its saddle wasn't followed down to the reactants and the products."]}}, {"sort": "an attack at a lone pair of the inhibitor's O", "equation": "[C₅H₁₃O₂Si]* + Ru(tmm)(CO)₃ → [C₅H₁₃O₂Si]Ru(tmm)(CO)₂* + CO", "outcome": "DFT converged a saddle. On the way in between the inhibitors, the potential found no hump that lay above both its own top of the reaction and a level 1.1 eV under the gas.", "doubts": ["Some of these results are doubtful; see the notes after them."], "values": [{"quantity": "energy of the saddle, from the layer and the gas apart", "eV": {"r²SCAN+rVV10": 1.39, "HSE06-D3(BJ)": 1.49, "optB88-vdW": 1.19, "rev-vdW-DF2": 1.62}, "agreement": "The slab's 4 methods with dispersion agree on the sign, and span 0.43 eV, or 31% of r²SCAN+rVV10's value."}, {"quantity": "barrier, from the bound precursor to the saddle", "eV": {"r²SCAN+rVV10": 1.94, "HSE06-D3(BJ)": 2.07, "optB88-vdW": 1.92, "rev-vdW-DF2": 2.11}, "agreement": "The slab's 4 methods with dispersion span 0.19 eV, or 10% of r²SCAN+rVV10's value."}, {"quantity": "reaction energy with all the products on the surface, from the layer and the gas apart", "eV": {"r²SCAN+rVV10": 0.81, "HSE06-D3(BJ)": 0.87, "optB88-vdW": 0.62, "rev-vdW-DF2": 1.02}, "agreement": "The slab's 4 methods with dispersion agree on the sign, and span 0.40 eV, or 49% of r²SCAN+rVV10's value."}, {"quantity": "reaction energy with its last product in the gas, from the layer and the gas apart", "eV": {"r²SCAN+rVV10": 1.11, "HSE06-D3(BJ)": 1.1, "optB88-vdW": 0.94, "rev-vdW-DF2": 1.25}, "agreement": "The slab's 4 methods with dispersion agree on the sign, and span 0.31 eV, or 28% of r²SCAN+rVV10's value."}], "notes": ["HSE06-D3(BJ)'s values are less sure, since the program warned of the reaction's top, the products on the surface, the surface without what leaves and the layer alone (dispersion reference change)."], "states": [{"state": "the reaction's top", "energy_eV": 1.39, "lengths_Å": {"Ru166–O141": 2.67, "Ru166–C177": 2.7}, "height_of_its_Ru_above_the_undisturbed_layer's_highest_heavy_atom_Å": -1.0, "bonded_neighbours_Å": {"O141": "C140 1.43, Si124 1.66", "Ru166": "C181 1.87, C179 1.88, C168 2.08, C170 2.13, C169 2.24, C167 2.36", "C177": "O178 1.13"}, "bader_charges_e": {"O141": -1.39, "Ru166": 0.9, "C177": 1.15}, "gap_eV": {"r²SCAN+rVV10": 0.67, "HSE06-D3(BJ)": 1.33}, "dipole_e_Å": 0.87}, {"state": "the products on the surface", "energy_eV": 0.81, "lengths_Å": {"Ru166–O141": 2.32, "Ru166–C177": 4.35}, "height_of_its_Ru_above_the_undisturbed_layer's_highest_heavy_atom_Å": -0.2, "bonded_neighbours_Å": {"O141": "C140 1.44, Si124 1.68, Ru166 2.32", "Ru166": "C179 1.88, C181 1.88, C168 2.06, C170 2.15, C167 2.22, C169 2.27, O141 2.32", "C177": "O178 1.13"}, "bader_charges_e": {"O141": -1.38, "Ru166": 0.91, "C177": 1.21}, "gap_eV": {"r²SCAN+rVV10": 0.78, "HSE06-D3(BJ)": 1.59}, "dipole_e_Å": 0.67}, {"state": "the surface without what leaves", "energy_eV": 1.11, "lengths_Å": {"Ru166–O141": 2.3}, "height_of_its_Ru_above_the_undisturbed_layer's_highest_heavy_atom_Å": -0.8, "bonded_neighbours_Å": {"O141": "C140 1.44, Si124 1.67, Ru166 2.30", "Ru166": "C179 1.87, C181 1.88, C168 2.07, C170 2.15, C167 2.26, C169 2.27, O141 2.30"}, "bader_charges_e": {"O141": -1.38, "Ru166": 0.92}, "gap_eV": {"r²SCAN+rVV10": 0.85, "HSE06-D3(BJ)": 1.57}, "dipole_e_Å": 0.71}], "notes_on_the_results": {"doubts": ["Its saddle wasn't followed down to the reactants and the products."]}}], "not_searched": ["The clean face's reaction Ru(tmm)(CO)₃ → C₇H₅O₃Ru* + H*, by C–H scission wasn't searched here."], "rates": {"celsius": [150, 250, 350], "gas_pressure_Pa": 10, "log10_collisions_with_a_site_per_second": [4.2, 4.2, 4.1], "the_whole_molecule": {"vibrations": "estimated", "entropy_of_adsorption_J_per_mol_K_at_250_C_and_1_bar": -184, "desorption": {"log10_rate_constant_per_second": {"r²SCAN+rVV10": [12.3, "at once", "at once"], "rev-vdW-DF2": ["at once", "at once", "at once"], "optB88-vdW": [10.2, 11.6, 12.5], "HSE06-D3(BJ)": [11.9, "at once", "at once"]}}, "log10_share_of_sites_taken_if_it_did_not_react": {"r²SCAN+rVV10": [-8.1, -9.1, -9.8], "rev-vdW-DF2": [-8.8, -9.8, -10.4], "optB88-vdW": [-5.9, -7.4, -8.4], "HSE06-D3(BJ)": [-7.7, -8.9, -9.6], "spread": [2.9, 2.4, 2.0]}}, "reactions": [{"equation": "O–H* + Ru(tmm)(CO)₃ → O–Ru(CO)₃(tmm·H)*"}, {"equation": "Ru(tmm)(CO)₃ → Ru(tmm)(CO)₂* + CO", "vibrations": "estimated", "over_its_transition_state_from_the_bound_molecule": {"log10_prefactor_per_second_at_250_C": 12.6, "log10_rate_constant_per_second": {"r²SCAN+rVV10": [-12.0, -7.3, -4.1], "rev-vdW-DF2": [-14.3, -9.2, -5.7], "optB88-vdW": [-12.2, -7.5, -4.3], "HSE06-D3(BJ)": [-13.4, -8.5, -5.1], "spread": [2.3, 1.9, 1.6]}}, "log10_rate_per_site_per_second_if_it_were_the_only_reaction": {"r²SCAN+rVV10": [-20.0, -16.4, -13.9], "rev-vdW-DF2": [-23.1, -18.9, -16.0], "optB88-vdW": [-18.1, -14.9, -12.7], "HSE06-D3(BJ)": [-21.2, -17.3, -14.7], "spread": [5.0, 4.0, 3.3]}}, {"equation": "[C₅H₁₃O₂Si]* + Ru(tmm)(CO)₃ → [C₅H₁₃O₂Si]Ru(tmm)(CO)₂* + CO, where the inhibitor's group is in square brackets", "vibrations": "estimated", "over_its_transition_state_from_the_bound_molecule": {"log10_prefactor_per_second_at_250_C": 12.3, "log10_rate_constant_per_second": {"r²SCAN+rVV10": [-10.5, -6.2, -3.2], "rev-vdW-DF2": [-12.6, -7.8, -4.6], "optB88-vdW": [-10.3, -6.0, -3.1], "HSE06-D3(BJ)": [-12.0, -7.4, -4.2], "spread": [2.3, 1.8, 1.5]}}, "log10_rate_per_site_per_second_if_it_were_the_only_reaction": {"r²SCAN+rVV10": [-18.6, -15.3, -13.1], "rev-vdW-DF2": [-21.4, -17.6, -15.0], "optB88-vdW": [-16.3, -13.4, -11.5], "HSE06-D3(BJ)": [-19.8, -16.3, -13.9], "spread": [5.1, 4.2, 3.5]}}]}, "notes_on_the_results": {"doubts": ["D3's coefficients for W switch near these structures, by a step of about 0.13 eV for each such atom, so HSE06-D3(BJ)'s values are less sure."]}}, "on_the_layer_with_one_molecule_missing": {"doubts": ["Some of these results are doubtful; see the notes after them."], "the_layer_alone": {"room_above_the_roomiest_site_Å": 4.3, "gap_eV": {"r²SCAN+rVV10": 1.95, "HSE06-D3(BJ)": 2.98}, "band_edges_from_the_vacuum_eV": {"r²SCAN+rVV10": {"highest_filled": -6.89, "lowest_empty": -4.94}, "HSE06-D3(BJ)": {"highest_filled": -7.71, "lowest_empty": -4.72}}, "dipole_e_Å": 0.71}, "binding": {"value": {"quantity": "adsorption energy of the whole precursor, which is negative where it binds", "eV": {"r²SCAN+rVV10": -0.82, "HSE06-D3(BJ)": -0.88, "optB88-vdW": -1.06, "rev-vdW-DF2": -0.75}, "agreement": "The slab's 4 methods with dispersion agree on the sign, and span 0.31 eV, or 38% of r²SCAN+rVV10's value."}, "held_by": "no bond or hydrogen bond, going by distances", "shortest_distances_Å": {"its H to an inhibitor's H": 2.14}, "height_of_its_Ru_above_the_undisturbed_layer's_highest_heavy_atom_Å": -0.4, "bader_charge_of_the_bound_molecule_e": 0.01, "notes": ["HSE06-D3(BJ)'s values are less sure, since the program warned of the bound precursor and the layer alone (dispersion reference change)."]}, "reactions": [{"sort": "addition of the face's O–H to its tmm ligand and its Ru", "equation": "O–H* + Ru(tmm)(CO)₃ → O–Ru(CO)₃(tmm·H)*", "outcome": "DFT converged a saddle. On the way in between the inhibitors, the potential found no hump that lay above both its own top of the reaction and a level 1.1 eV under the gas.", "doubts": ["Some of these results are doubtful; see the notes after them."], "values": [{"quantity": "energy of the saddle, from the layer and the gas apart", "eV": {"r²SCAN+rVV10": 0.12, "HSE06-D3(BJ)": -0.01, "optB88-vdW": -0.09, "rev-vdW-DF2": 0.22}, "agreement": "The slab's 4 methods with dispersion disagree on the sign, and span 0.31 eV, or 258% of r²SCAN+rVV10's value."}, {"quantity": "barrier, from the bound precursor to the saddle", "eV": {"r²SCAN+rVV10": 0.94, "HSE06-D3(BJ)": 0.86, "optB88-vdW": 0.97, "rev-vdW-DF2": 0.97}, "agreement": "The slab's 4 methods with dispersion span 0.11 eV, or 12% of r²SCAN+rVV10's value."}, {"quantity": "that top less the same reaction's on the clean face, each from its own reactants apart, in its own cell and at its own best site, which needn't be the same one", "eV": {"r²SCAN+rVV10": -0.1, "HSE06-D3(BJ)": -0.2, "optB88-vdW": -0.21, "rev-vdW-DF2": -0.13}, "agreement": "The slab's 4 methods with dispersion agree on the sign, and span 0.11 eV, about a value near zero."}, {"quantity": "reaction energy with all the products on the surface, from the layer and the gas apart", "eV": {"r²SCAN+rVV10": -0.63, "HSE06-D3(BJ)": -0.8, "optB88-vdW": -0.77, "rev-vdW-DF2": -0.35}, "agreement": "The slab's 4 methods with dispersion agree on the sign, and span 0.45 eV, or 71% of r²SCAN+rVV10's value."}], "notes": ["HSE06-D3(BJ)'s values are less sure, since the program warned of the reaction's top, the products on the surface and the layer alone (dispersion reference change)."], "states": [{"state": "the reaction's top", "energy_eV": 0.12, "lengths_Å": {"H103–C147": 1.4, "Ru146–O54": 3.35, "O54–H103": 1.33, "Ru146–C147": 2.34}, "height_of_its_Ru_above_the_undisturbed_layer's_highest_heavy_atom_Å": -1.0, "bonded_neighbours_Å": {"O54": "W25 1.77", "H103": "C147 1.40", "Ru146": "C161 1.88, C159 1.92, C157 1.94, C148 2.08, C150 2.26, C149 2.27, C147 2.34", "C147": "H152 1.08, H151 1.09, H103 1.40, C148 1.46, Ru146 2.34"}, "bader_charges_e": {"O54": -1.0, "H103": 0.4, "Ru146": 0.93, "C147": -0.31}, "gap_eV": {"r²SCAN+rVV10": 2.17, "HSE06-D3(BJ)": 3.22}, "dipole_e_Å": 1.31}, {"state": "the products on the surface", "energy_eV": -0.63, "lengths_Å": {"H103–C147": 1.09, "Ru146–O54": 2.2, "O54–H103": 2.64, "Ru146–C147": 3.33}, "height_of_its_Ru_above_the_undisturbed_layer's_highest_heavy_atom_Å": -1.8, "bonded_neighbours_Å": {"O54": "W25 1.78, Ru146 2.20", "H103": "C147 1.09", "Ru146": "C161 1.84, C159 1.92, C157 1.94, C149 2.28, C150 2.29, C148 2.30, O54 2.20", "C147": "H151 1.08, H103 1.09, H152 1.09, C148 1.49"}, "bader_charges_e": {"O54": -0.98, "H103": 0.06, "Ru146": 1.05, "C147": 0.02}, "gap_eV": {"r²SCAN+rVV10": 2.14, "HSE06-D3(BJ)": 2.99}, "dipole_e_Å": 1.26}], "positions_Å": {"the reaction's top": "W25 3.03 5.33 15.15; O54 2.79 6.65 16.31; H103 3.34 7.34 17.31; Ru146 3.77 6.99 19.50; C147 3.87 8.55 17.77; C148 3.84 9.04 19.15; C149 5.03 8.83 19.88; C150 2.59 8.89 19.80; H151 3.03 8.95 17.18; H152 4.83 8.59 17.26; H153 5.07 9.09 20.93; H154 5.98 8.82 19.35; H155 2.51 9.16 20.85; H156 1.69 8.97 19.21; C157 5.22 5.74 19.17; O158 6.07 4.99 19.12; C159 2.40 5.70 19.10; O160 1.63 4.88 18.91; C161 3.73 6.55 21.32; O162 3.71 6.33 22.44"}, "notes_on_the_results": {"doubts": ["Its saddle wasn't followed down to the reactants and the products."]}}, {"sort": "loss of its CO to the gas", "equation": "Ru(tmm)(CO)₃ → Ru(tmm)(CO)₂* + CO"}, {"sort": "an attack at a lone pair of the inhibitor's O", "equation": "[C₅H₁₃O₂Si]* + Ru(tmm)(CO)₃ → [C₅H₁₃O₂Si]Ru(tmm)(CO)₂* + CO", "outcome": "DFT converged a saddle. On the way in between the inhibitors, the potential found no hump that lay above both its own top of the reaction and a level 1.1 eV under the gas.", "doubts": ["Some of these results are doubtful; see the notes after them."], "values": [{"quantity": "energy of the saddle, from the layer and the gas apart", "eV": {"r²SCAN+rVV10": 1.21, "HSE06-D3(BJ)": 1.12, "optB88-vdW": 0.92, "rev-vdW-DF2": 1.23}, "agreement": "The slab's 4 methods with dispersion agree on the sign, and span 0.31 eV, or 26% of r²SCAN+rVV10's value."}, {"quantity": "barrier, from the bound precursor to the saddle", "eV": {"r²SCAN+rVV10": 2.04, "HSE06-D3(BJ)": 2.0, "optB88-vdW": 1.98, "rev-vdW-DF2": 1.98}, "agreement": "The slab's 4 methods with dispersion span 0.06 eV, or 3% of r²SCAN+rVV10's value."}, {"quantity": "reaction energy with all the products on the surface, from the layer and the gas apart", "eV": {"r²SCAN+rVV10": 0.8, "HSE06-D3(BJ)": 0.73, "optB88-vdW": 0.51, "rev-vdW-DF2": 0.86}, "agreement": "The slab's 4 methods with dispersion agree on the sign, and span 0.35 eV, or 44% of r²SCAN+rVV10's value."}, {"quantity": "reaction energy with its last product in the gas, from the layer and the gas apart", "eV": {"r²SCAN+rVV10": 1.03, "HSE06-D3(BJ)": 0.98, "optB88-vdW": 0.82, "rev-vdW-DF2": 1.07}, "agreement": "The slab's 4 methods with dispersion agree on the sign, and span 0.25 eV, or 24% of r²SCAN+rVV10's value."}], "notes": ["HSE06-D3(BJ)'s values are less sure, since the program warned of the reaction's top, the products on the surface, the surface without what leaves and the layer alone (dispersion reference change)."], "states": [{"state": "the reaction's top", "energy_eV": 1.21, "lengths_Å": {"Ru146–O142": 2.67, "Ru146–C157": 2.75}, "height_of_its_Ru_above_the_undisturbed_layer's_highest_heavy_atom_Å": 0.1, "bonded_neighbours_Å": {"O142": "C141 1.43, Si125 1.65", "Ru146": "C159 1.88, C161 1.89, C148 2.07, C150 2.13, C147 2.26, C149 2.31", "C157": "O158 1.13"}, "bader_charges_e": {"O142": -1.41, "Ru146": 0.89, "C157": 1.15}, "gap_eV": {"r²SCAN+rVV10": 0.52, "HSE06-D3(BJ)": 1.19}, "dipole_e_Å": 0.53}, {"state": "the products on the surface", "energy_eV": 0.8, "lengths_Å": {"Ru146–O142": 2.31, "Ru146–C157": 7.28}, "height_of_its_Ru_above_the_undisturbed_layer's_highest_heavy_atom_Å": -0.3, "bonded_neighbours_Å": {"O142": "C141 1.44, Si125 1.67, Ru146 2.31", "Ru146": "C159 1.88, C161 1.88, C148 2.07, C150 2.15, C149 2.26, C147 2.27, O142 2.31", "C157": "O158 1.13"}, "bader_charges_e": {"O142": -1.39, "Ru146": 0.9, "C157": 1.21}, "gap_eV": {"r²SCAN+rVV10": 0.53, "HSE06-D3(BJ)": 1.26}, "dipole_e_Å": 0.33}, {"state": "the surface without what leaves", "energy_eV": 1.03, "lengths_Å": {"Ru146–O142": 2.31}, "height_of_its_Ru_above_the_undisturbed_layer's_highest_heavy_atom_Å": -0.4, "bonded_neighbours_Å": {"O142": "C141 1.44, Si125 1.67, Ru146 2.31", "Ru146": "C161 1.88, C159 1.88, C148 2.07, C150 2.15, C149 2.26, C147 2.28, O142 2.31"}, "bader_charges_e": {"O142": -1.39, "Ru146": 0.9}, "gap_eV": {"r²SCAN+rVV10": 0.53, "HSE06-D3(BJ)": 1.25}, "dipole_e_Å": 0.34}], "notes_on_the_results": {"doubts": ["Its saddle wasn't followed down to the reactants and the products."]}}], "not_searched": ["The clean face's reaction Ru(tmm)(CO)₃ → C₇H₅O₃Ru* + H*, by C–H scission wasn't searched here."], "rates": {"celsius": [150, 250, 350], "gas_pressure_Pa": 10, "log10_collisions_with_a_site_per_second": [4.2, 4.2, 4.1], "the_whole_molecule": {"vibrations": "estimated", "entropy_of_adsorption_J_per_mol_K_at_250_C_and_1_bar": -184, "desorption": {"log10_prefactor_per_second_at_250_C": 17.6, "arrhenius_activation_energy_eV_at_250_C": {"r²SCAN+rVV10": 0.71, "rev-vdW-DF2": 0.64, "optB88-vdW": 0.95, "HSE06-D3(BJ)": 0.76}, "log10_rate_constant_per_second": {"r²SCAN+rVV10": [9.1, 10.7, 11.8], "rev-vdW-DF2": [10.0, 11.4, 12.4], "optB88-vdW": [6.3, 8.4, 9.9], "HSE06-D3(BJ)": [8.4, 10.2, 11.4], "spread": [3.7, 3.0, 2.5]}}, "log10_share_of_sites_taken_if_it_did_not_react": {"r²SCAN+rVV10": [-4.9, -6.6, -7.7], "rev-vdW-DF2": [-5.7, -7.3, -8.3], "optB88-vdW": [-2.0, -4.3, -5.8], "HSE06-D3(BJ)": [-4.2, -6.0, -7.2], "spread": [3.7, 3.0, 2.5]}}, "reactions": [{"equation": "O–H* + Ru(tmm)(CO)₃ → O–Ru(CO)₃(tmm·H)*", "note": "By r²SCAN+rVV10 at 150 °C its product mostly falls back, so its rate rests on the assumed further step, and would be higher if that is quicker.", "vibrations": "calculated and estimated", "over_its_transition_state_from_the_bound_molecule": {"log10_prefactor_per_second_at_250_C": 12.7, "arrhenius_activation_energy_eV_at_250_C": {"r²SCAN+rVV10": 0.86, "rev-vdW-DF2": 0.89, "optB88-vdW": 0.89, "HSE06-D3(BJ)": 0.78}, "log10_rate_constant_per_second": {"r²SCAN+rVV10": [2.4, 4.4, 5.7], "rev-vdW-DF2": [2.1, 4.1, 5.5], "optB88-vdW": [2.1, 4.1, 5.5], "HSE06-D3(BJ)": [3.4, 5.2, 6.4], "spread": [1.3, 1.1, 0.9]}}, "log10_reverse_rate_constant_per_second": {"r²SCAN+rVV10": [5.7, 7.2, 8.2], "rev-vdW-DF2": [7.8, 8.9, 9.6], "optB88-vdW": [6.5, 7.8, 8.8], "HSE06-D3(BJ)": [5.3, 6.8, 7.9], "spread": [2.5, 2.1, 1.7]}, "log10_rate_of_first_reaching_its_product_per_site_per_second": {"r²SCAN+rVV10": [-2.4, -2.2, -2.0], "rev-vdW-DF2": [-3.6, -3.1, -2.8], "optB88-vdW": [0.0, -0.2, -0.3], "HSE06-D3(BJ)": [-0.8, -0.9, -0.9], "spread": [3.6, 2.9, 2.5]}, "log10_rate_per_site_per_second_if_it_were_the_only_reaction": {"r²SCAN+rVV10": [-8.1, -9.3, -10.2], "rev-vdW-DF2": [-11.4, -12.0, -12.4], "optB88-vdW": [-6.5, -8.0, -9.0], "HSE06-D3(BJ)": [-6.1, -7.7, -8.8], "spread": [5.3, 4.3, 3.6]}}, {"equation": "Ru(tmm)(CO)₃ → Ru(tmm)(CO)₂* + CO"}, {"equation": "[C₅H₁₃O₂Si]* + Ru(tmm)(CO)₃ → [C₅H₁₃O₂Si]Ru(tmm)(CO)₂* + CO, where the inhibitor's group is in square brackets", "vibrations": "estimated", "over_its_transition_state_from_the_bound_molecule": {"log10_prefactor_per_second_at_250_C": 13.3, "log10_rate_constant_per_second": {"r²SCAN+rVV10": [-10.6, -6.0, -2.9], "rev-vdW-DF2": [-9.9, -5.5, -2.5], "optB88-vdW": [-10.0, -5.5, -2.5], "HSE06-D3(BJ)": [-10.2, -5.7, -2.6], "spread": [0.7, 0.5, 0.4]}}, "log10_rate_per_site_per_second_if_it_were_the_only_reaction": {"r²SCAN+rVV10": [-15.5, -12.6, -10.6], "rev-vdW-DF2": [-15.7, -12.8, -10.8], "optB88-vdW": [-12.0, -9.8, -8.2], "HSE06-D3(BJ)": [-14.4, -11.7, -9.9], "spread": [3.7, 3.0, 2.6]}}]}, "notes_on_the_results": {"doubts": ["D3's coefficients for W switch near these structures, by a step of about 0.13 eV for each such atom, so HSE06-D3(BJ)'s values are less sure."]}}, "run_times": ["annealing of the layer with the learned potential PET-MAD and D3(BJ), 2 runs (145 to 165 atoms): 823 to 982 s each on 16 vCPUs (AMD EPYC, Intel Xeon).", "search for the precursor's poses on the layer with the learned potential PET-MAD and D3(BJ), 2 runs (162 to 182 atoms): 1,227 to 1,232 s each on 16 vCPUs (AMD EPYC).", "search for the precursor's reaction in the layer with the learned potential PET-MAD and D3(BJ), 6 runs (162 to 182 atoms): 2,495 to 4,343 s each on 16 vCPUs (AMD EPYC, Intel Xeon).", "r²SCAN+rVV10 relaxation of a molecule in the DFT code, with the learned potential PET-MAD choosing the steps, 2 runs (2 to 17 atoms): 14 to 42 s each on 8 vCPUs (AMD EPYC).", "r²SCAN+rVV10 single point of a molecule in the DFT code, with a search for lower electronic states, 2 runs (2 to 17 atoms): 18 to 45 s each on 8 vCPUs (AMD EPYC).", "r²SCAN+rVV10 relaxation, with the learned potential PET-MAD choosing the steps, 28 runs (145 to 182 atoms): 75 to 1,285 s each on 16 vCPUs (AMD EPYC, Intel Xeon).", "anneals by molecular dynamics, and relaxations with a learned potential, and not DFT, 8 runs (162 to 182 atoms): 149 to 196 s each on one shared H100.", "r²SCAN+rVV10 single point, with a search for lower electronic states, 20 runs (145 to 182 atoms): 119 to 1,516 s each on 16 vCPUs (AMD EPYC, Intel Xeon).", "r²SCAN+rVV10 held relaxation, with the learned potential PET-MAD choosing the steps (182 atoms): 391 s on 16 vCPUs (Intel Xeon).", "r²SCAN+rVV10 search for a saddle in the DFT code, with the learned potential PET-MAD choosing the steps, 9 runs (162 to 182 atoms): 538 to 1,671 s each on 16 vCPUs (AMD EPYC, Intel Xeon).", "rev-vdW-DF2 single point, with a search for lower electronic states, 3 runs (145 to 182 atoms): 58 to 117 s each on 16 vCPUs (AMD EPYC, Intel Xeon).", "optB88-vdW single point, with a search for lower electronic states, 3 runs (145 to 182 atoms): 69 to 212 s each on 16 vCPUs (AMD EPYC, Intel Xeon).", "HSE06-D3(BJ) single point, with a search for lower electronic states, 3 runs (145 to 182 atoms): 442 to 1,428 s each on 16 vCPUs (AMD EPYC, Intel Xeon).", "rev-vdW-DF2 single point of a molecule in the DFT code, with a search for lower electronic states, 2 runs (2 to 17 atoms): 12 to 36 s each on 8 vCPUs (AMD EPYC).", "optB88-vdW single point of a molecule in the DFT code, with a search for lower electronic states, 2 runs (2 to 17 atoms): 10 to 38 s each on 8 vCPUs (AMD EPYC).", "HSE06-D3(BJ) single point of a molecule in the DFT code, with a search for lower electronic states (17 atoms): 16 s on one H200.", "HSE06-D3(BJ) single point of a molecule in the DFT code, with a search for lower electronic states (2 atoms): 11 s on 8 vCPUs (AMD EPYC).", "rev-vdW-DF2 single points on 8 structures in the DFT code, with a search for lower electronic states (182 atoms): 1,669 s on 16 vCPUs (Intel Xeon).", "optB88-vdW single points on 8 structures in the DFT code, with a search for lower electronic states (182 atoms): 1,766 s on 16 vCPUs (Intel Xeon).", "HSE06-D3(BJ) single points on 8 structures in the DFT code, with a search for lower electronic states (182 atoms): 12,577 s on 16 vCPUs (Intel Xeon).", "rev-vdW-DF2 single points on 9 structures in the DFT code, with a search for lower electronic states (162 atoms): 1,361 s on 16 vCPUs (Intel Xeon).", "optB88-vdW single points on 9 structures in the DFT code, with a search for lower electronic states (162 atoms): 749 s on 16 vCPUs (AMD EPYC).", "HSE06-D3(BJ) single points on 9 structures in the DFT code, with a search for lower electronic states (162 atoms): 4,664 s on 16 vCPUs (AMD EPYC).", "r²SCAN+rVV10 force constants by finite differences in the DFT code, 3 runs (145 to 162 atoms): 278 to 1,177 s each on 16 vCPUs (AMD EPYC).", "r²SCAN+rVV10 force constants by finite differences in the DFT code (17 atoms): 810 s on 8 vCPUs (AMD EPYC)."]}